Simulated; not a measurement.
{"formula": "BaCuBr5", "space_group": "C2/c", "property": "refractive index and optical absorption", "method": {"name": "r²SCAN+rVV10 by independent particles, moved to HSE06's gap, without excitons, local fields, phonons or spin–orbit coupling", "program": "dft", "known_error": "In our tests on 54 crystals with direct gaps over 1.2 eV, it missed the refractive index measured below the gap by 3% on average, while Abbe numbers were about a quarter too high, and absorption near the edge was often only half the measured."}, "notes": ["The onsets share the error of HSE06's gap. In our tests on 80 compounds of Cu or Ag, HSE06 missed the measured gap by 0.35 eV on average, and was usually too narrow.", "Coordinates of k are in the reciprocal axes of the conventional cell."], "caution": "The crystal's structure or ground state is in some doubt; see the notes after the results.", "values": {"refractive_index_at_long_wavelengths": 2.94, "electronic_permittivity": 8.67, "refractive_index_at_589_nm": 2.43, "refractive_index_at_589_nm_by_polarisation": {"at 32° from c": 1.87, "at 56° from a": 1.85, "along b": 3.57}, "birefringence_at_long_wavelengths": 1.626, "birefringence_at_589_nm": 1.713, "abbe_number": null, "onset_of_direct_absorption_at_1_per_μm_eV": 1.15, "onset_above_band_gap_eV": 0.52, "onset_of_direct_absorption_at_10_per_μm_eV": 1.2, "direct_absorption_at_589_nm_per_μm": 41, "efficiency_of_an_ideal_solar_cell_0.5_μm_thick_by_direct_absorption_percent": 13.7}, "structure": {"cell": {"a": 11.161, "b": 6.593, "c": 11.909, "beta": 114.09}, "sites": [["Ba", "4e", 0, 0.176, 0.25], ["Cu", "4c", 0.25, 0.25, 0], ["Br", "4e", 0, 0.683, 0.25], ["Br", "8f", 0.1699, 0.0469, 0.5511], ["Br", "8f", 0.1679, 0.4427, 0.1183]], "relaxed_in": "r²SCAN+rVV10", "starting_structure": "a calculated one from the Alexandria database"}, "ground_state": {"method": "r²SCAN+rVV10", "program": "dft", "energy_above_hull_meV_per_atom": 68, "magnetic_order": "none"}, "notes_on_the_results": {"notes": ["Every transition is moved up by 0.56 eV, which makes the least direct gap 1.14 eV, as in HSE06. The band gap in HSE06 is 0.63 eV, and without phonons nothing is absorbed between the two.", "The transition across r²SCAN+rVV10's least direct gap, at a point near k = (0, 0.51, 0), is weak: its Kane energy 2|p|²/m is 0.02 eV, as a mean over polarisations. No transition at that point up to 3.0 eV higher has a mean Kane energy of 1 eV. But absorption is strong just above that gap, so the transition across the least direct gap doesn't describe the edge.", "Some polarisation reaches 1 per μm at 1.14 eV, and at 1.38 eV all of them do, a spread of 0.23 eV. The first polarisation lies at 31° from c and the last at 55° from a, 90° apart.", "Up to 8 eV, the mean ε₂, smoothed by 0.1 eV, has peaks of 13 at 1.6 eV, 1.6 at 4.0 eV and 5.5 at 7.2 eV.", "Light of 589 nm lies above the direct gap, so the index there is the real part of a complex one, which we haven't tested and which can change fast with the wavelength. The mean index doesn't rise from 656 nm to 486, where it is 2.29 and 1.08, so it has no Abbe number.", "Sunlight (AM1.5G) offers 61.3 mA/cm² above the band gap of 0.63 eV, of which a film 500 nm thick on a mirror, with no reflection at its front, absorbs 42.4 by direct transitions. With only the radiative loss of a perfect absorber with that gap, a film's efficiency would be 13.7%. With so indirect a gap a real film also absorbs with a phonon's help, as silicon does, and could be far more efficient.", "The remaining notes are on the crystal's structure and ground state.", "In r²SCAN+rVV10, a gap as narrow as this crystal's is often half the real one, or less."]}, "run_times": {"this_property": ["HSE06 single point with band energies (14 atoms, 48 k-points, bands at 3 k-points): 30 s on 32 vCPUs (Intel Xeon).", "HSE06 single point (14 atoms, 48 k-points): 13 s on 32 vCPUs (AMD EPYC).", "r²SCAN+rVV10 single point with independent-particle optics (14 atoms, 96 k-points, 48-point k-mesh for the optics, 145 bands, k·p interpolation between the k-points): 44 s on 16 vCPUs (Intel Xeon).", "r²SCAN+rVV10 single point with independent-particle optics (14 atoms, 96 k-points, 1 k-point for the optics, 33 empty bands): 33 s on 16 vCPUs (Intel Xeon).", "Together these used 43 vCPU-minutes."]}}